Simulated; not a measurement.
{"formula": "Ba4Bi2O", "space_group": "I4mm", "property": "spontaneous polarisation and its reversal", "method": {"name": "r²SCAN+rVV10, by the Berry phase along a path from a relaxed non-polar structure, at 0 K", "program": "The DFT code, with our own scripts for that structure, the path, the branch and the barrier", "known_error": "In our tests on 22 ferroelectric phases, the polarisation at 0 K was typically 28% from the one measured at finite temperature and usually too high, by half or more in all five with barriers under 5 meV per atom. At worst it was 6.6 times the measured one in SrBi₂Ta₂O₉ and 3.5 times in Sn₂P₂S₆, or 1.9 and 2.3 times other published values, which we took up only after seeing those misses. No measurement tests the barrier or the field."}, "notes": ["The polarisation is the change from the reference, a non-polar structure halfway to the reversed crystal, on the one branch that the Berry phase follows over 5 points of a path from there to the crystal, which are interpolated and not relaxed. It is the charge that this route carries, and one that moves other atoms, or turns whole molecules, can give another size or the opposite sign.", "The reference was relaxed with its symmetry held, and is given with its own axes, origin and order of sites.", "The shifts of the crystal's sites run from the reference to the crystal, and are measured from the mean of the O atoms.", "The reference is the top of the path. Another route could be easier.", "The ideal field comes from the path's steepest slope of the energy against the polarisation, with the whole crystal turning over at once. Real crystals switch at far lower fields, by moving the walls between domains, if they don't break down first.", "Where a cation has a lone pair, as Pb, Bi and Sn can, r²SCAN can greatly overstate the polar distortion, as it did in PbTiO₃ and Sn₂P₂S₆.", "Spin–orbit coupling, which the path leaves out, may narrow the gap along it, and if it closes the gap the polarisation doesn't hold.", "The remaining notes are on the crystal's structure and ground state.", "The ground state's two gaps alone don't show whether spin–orbit coupling has inverted the bands.", "Without spin–orbit coupling, the gap in r²SCAN+rVV10 of a compound of Pb, Bi or Po can be far wider than the real one, as it is in PbTe and Bi₂Te₃.", "With spin–orbit coupling a gap in r²SCAN+rVV10 is usually too narrow, unless the bands are inverted, so it needn't be nearer the real one than the gap without."], "structure": {"cell": {"a": 5.26, "c": 18.766}, "sites": [["Ba", "2a", 0, 0, 0], ["Ba", "2a", 0, 0, 0.3436], ["Ba", "4b", 0, 0.5, 0.1632], ["Bi", "2a", 0, 0, 0.5276], ["Bi", "2a", 0, 0, 0.8024], ["O", "2a", 0, 0, 0.144]], "relaxed_in": "r²SCAN+rVV10", "starting_structure": "a calculated one from the Materials Project"}, "values": {"spontaneous_polarisation_μC_per_cm2": 9.3, "switching_barrier_upper_bound_meV_per_atom": 4.4, "polar_well_depth_upper_bound_meV_per_atom": 4.4, "ideal_switching_field_upper_bound_MV_per_cm": 3.1, "its_components_along_the_axes_μC_per_cm2": {"c": 9.3}, "quanta_between_branches_μC_per_cm2": {"c": 116}, "shifts_along_the_polarisation_Å": {"Ba1": 0.48, "Ba2": 0.57, "Ba3": 0.36, "Bi1": 0.42, "Bi2": 0.37, "O": 0.0}, "reference_band_gap_eV": 0.84, "reference_energy_above_the_crystal_meV_per_atom": 4.4, "reference_structure": {"space_group": "I4/mmm", "cell": {"a": 5.285, "c": 18.475}, "sites": [["Ba", "4c", 0, 0.5, 0], ["Ba", "4e", 0, 0, 0.1693], ["Bi", "4e", 0, 0, 0.3615], ["O", "2a", 0, 0, 0]]}}, "ground_state": {"method": "r²SCAN+rVV10", "program": "dft", "energy_above_hull_meV_per_atom": 0, "magnetic_order": "none"}, "notes_on_the_results": {"notes": ["The path has a gap at every point that was calculated."]}, "run_times": {"this_property": ["r²SCAN+rVV10 relaxation (7 atoms, 64 k-points, 6 steps): 1.9 min on 4 vCPUs (Intel Xeon).", "r²SCAN+rVV10 relaxation (7 atoms, 147 k-points, 3 steps): 35 s on 16 vCPUs (Intel Xeon).", "r²SCAN+rVV10 single point with band energies, 2 runs (7 atoms, 100 k-points): 15 s (bands at 3 k-points) and 22 s (bands at 59 k-points) on 4 vCPUs (Intel Xeon).", "r²SCAN+rVV10 single point with Berry-phase polarisation, 5 runs (7 atoms, 7×7×7 k-mesh): 65 to 74 s each on 4 vCPUs (Intel Xeon), summing to 6.0 min.", "Together these used 43 vCPU-minutes."]}}